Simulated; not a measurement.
{"formula": "Dy6Co2Al", "space_group": "Immm", "property": "Bader charges", "method": {"name": "r²SCAN, with Bader's analysis of the density", "program": "our DFT code", "known_error": "In our tests on ten compounds of lanthanides with 4f in the core, our DFT code's charge on the lanthanide was 0.03 to 0.08 e higher than VASP's, and no other element's differed by more."}, "notes": ["Sites are numbered by element in the order of the structure's list, and are given only where an element's atoms differ by 0.05 e or more.", "A Bader charge is not an oxidation state: in a salt it's usually smaller, and in an alloy it also counts how the atoms share the space.", "Our own script averages the atoms' charges, and gives any maximum of the density on a bond between two like atoms of a non-metal or metalloid to those atoms.", "Electrons between the atoms, as in an electride, count as an atom's unless the density has a maximum there.", "The remaining notes are on the crystal's structure and ground state.", "Dy is calculated as trivalent, with its 4f electrons held in the core, so their moment and levels are left out. Its PAW file is pslibrary's, regenerated with an added f projector that was set by agreement with VASP.", "r²SCAN puts the magnetic metals Cr, Fe and Co too low in energy beside many of their compounds, so one that has been made can seem unstable, most of all where that element is among its competing phases.", "r²SCAN can give a metal moments that are too large, or that the real one lacks, and can choose the wrong order."], "values": {"mean_charges_e": {"Dy": 0.93, "Co": -1.82, "Al": -1.91}, "charges_of_unlike_sites_e": {"Dy1": 0.73, "Dy2": 1.0, "Dy3": 1.04, "Al1": -2.11, "Al2": -1.72}, "mean_basin_volumes_Å3": {"Dy": 22.3, "Co": 24.1, "Al": 35.4}}, "structure": {"cell": {"a": 9.211, "b": 9.574, "c": 9.865}, "sites": [["Dy", "8l", 0, 0.3021, 0.238], ["Dy", "8m", 0.1875, 0, 0.1743], ["Dy", "8n", 0.2827, 0.3189, 0], ["Co", "4g", 0, 0.1706, 0], ["Co", "4i", 0, 0, 0.3876], ["Al", "2b", 0, 0.5, 0.5], ["Al", "2d", 0.5, 0, 0.5]], "relaxed_in": "r²SCAN", "starting_structure": "a calculated one from the Open Quantum Materials Database"}, "ground_state": {"method": "r²SCAN", "program": "our DFT code", "energy_above_hull_meV_per_atom": 6, "magnetic_order_without_4f_moments": "antiferromagnetic"}, "run_times": {"this_property": ["Our DFT code, r²SCAN single point with Bader charges (36 atoms, 108 k-points, spin-polarised): 5.2 min on 16 vCPUs (AMD EPYC)."]}}